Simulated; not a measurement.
{"material": "amorphous Si₉₄Ti₆ oxide", "family": "silicate glasses and oxynitrides", "design": {"base": "Si", "second": "Ti", "second_percent": 6, "third": null, "third_percent": 0, "fourth": null, "fourth_percent": 0, "nitrogen": 0}, "nominal_atomic_percent": {"O": 66.67, "Si": 31.33, "Ti": 2.0}, "method": "The learned potential PET-MAD-S 1.6 cooled 6 melts of about 99 atoms (starting temperature 4300 to 4500 K) at 95 to 99 K/ps, with its pressure corrected to DFT's, to 45% of their starting temperature, and then to 300 K in a few ps. r²SCAN+rVV10 then relaxed each glass's atoms and volume at 0 K. Springs kept the hot anions from pairing. So fast a quench leaves more disorder than a real glass has, and the composition may really crystallise or unmix. VASP then calculated the cells in r²SCAN+rVV10 at one k-point, without spin. A cell counts as relaxed if no force is over 0.15 eV/Å. A learned potential proposes how the ions follow a strain or a field, and directions in which it slides are pinned. That can leave one cell's modulus a fifth too high. The moduli are Voigt's averages, an upper bound. Neighbours are counted within 1.32 times the cation's usual distance to its three nearest anions, and their means are over the cations. The mean bond length averages each kind of bond's median. The formation energy is from the elements' crystals and molecules, whose runs had their own cutoff and k-meshes, with no correction. The electrons' responses are plain r²SCAN's. The spectrum is of independent electrons on a finer mesh, with the empty bands raised by HSE06's shift. Tauc's line is fitted where α is 30,000 to 100,000 per cm, and no gap is given where it ends well below the cells' lowest transitions. The index is at 633 nm, from ε∞ in a finite field, with that spectrum's dispersion.", "check_against_measurements": {"summary": "Against measurements on dense films and bulk glasses of oxides and oxynitrides, this method's mean error, and its root-mean-square error in a change, were: density 1% low and 5% (45 cases); Young's modulus 18% low and 21% (29 cases); index 1% high and 3% (34 cases); dielectric constant κ 3% low and 37% (76 cases); Tauc gap 13% low and 23% (31 cases, and 1 with no value). Over amorphous materials of all sorts, they were 1% high and 2% for 50 bond lengths, and 1% high and 13% for 53 coordination numbers. No formation energy or thermal conductivity was compared.", "properties": {"density": {"bar": "met", "least_change_taken_as_resolved": "12%"}, "Young's modulus": {"bar": "missed, with an error in a change of 21% (23% among films), against a bar of 11% and 64% for predicting no change", "least_change_taken_as_resolved": "26%"}, "refractive index": {"bar": "missed, with an error in a change of 4.1% among films, against a bar of 3.5% and 19% for predicting no change", "least_change_taken_as_resolved": "7%"}, "dielectric constant κ": {"bar": "missed, with an error in a change of 37% (45% among films), against a bar of 15% and 90% for predicting no change", "least_change_taken_as_resolved": "45%"}, "Tauc gap": {"bar": "missed, with an error in a change of 23%, against a bar of 9% and 39% for predicting no change", "least_change_taken_as_resolved": "26%"}, "mean bond length": {"bar": "missed, with an error in a change of 2.7% among films, against a bar of 2% and 22% for predicting no change", "least_change_taken_as_resolved": "4%"}, "mean coordination number": {"bar": "missed, with an error in a change of 13% (15% among films), against a bar of 10% and 69% for predicting no change", "least_change_taken_as_resolved": "17%"}}}, "density_g_per_cm3": {"mean": 2.258, "standard_error": 0.034, "cells": 6}, "youngs_modulus_gpa": {"mean": 66.042, "standard_error": 1.402, "cells": 6}, "refractive_index": {"mean": 1.494, "standard_error": 0.012, "cells": 4}, "static_dielectric_constant": {"mean": 4.013, "standard_error": 0.079, "cells": 4}, "mean_coordination": {"mean": 4.03, "standard_error": 0.011, "cells": 6}, "mean_bond_length_angstrom": {"mean": 1.633, "standard_error": 0.001, "cells": 6}, "formation_energy_ev_per_atom": {"mean": -2.986, "standard_error": 0.002, "cells": 6}, "reuss_lower_bound_on_youngs_modulus_gpa": 56.822, "neighbours": {"O": {"Si": {"number": 1.884, "median_distance_angstrom": 1.62}, "Ti": {"number": 0.131, "median_distance_angstrom": 1.817}}, "Si": {"O": {"number": 4.011, "median_distance_angstrom": 1.62}}, "Ti": {"O": {"number": 4.333, "median_distance_angstrom": 1.817}}}, "notes_on_the_results": {"remarks": ["HSE06's highest filled and lowest empty levels at Γ, which may be a defect's, lie 5.53, 5.87, 6.07, 5.29 eV apart in the cells. It puts the six levels on each side of the gap 1.38 eV further apart, on average, than r²SCAN does.", "No Tauc gap is given, since the fitted line ends below the cells' lowest transitions.", "The cells' own indices are 1.473, 1.509, 1.474, 1.517, and those cells' mean density is 2.268 g/cm³."]}, "run_times": ["melt and quench on the learned potential PET-MAD-S 1.6 (with VASP's single points, to correct its pressure), 6 runs (99 atoms): 4,328 to 8,093 s each on 4 vCPUs (AMD EPYC).", "r²SCAN+rVV10 relaxation in VASP, 6 runs (99 atoms): 255 to 745 s each on 16 vCPUs (AMD EPYC, Intel Xeon).", "r²SCAN response to a field in VASP, 4 runs (99 atoms): 1,248 to 1,604 s each on 16 vCPUs (AMD EPYC).", "r²SCAN+rVV10 force constants in VASP, 4 runs (99 atoms): 479 to 1,087 s each on 16 vCPUs (AMD EPYC, Intel Xeon).", "r²SCAN+rVV10 elastic constants in VASP, 6 runs (99 atoms): 635 to 1,236 s each on 16 vCPUs (AMD EPYC, Intel Xeon).", "HSE06 levels in VASP, 4 runs (99 atoms): 116 to 211 s each on 16 vCPUs (AMD EPYC, Intel Xeon).", "r²SCAN optical spectrum in VASP, 4 runs (99 atoms): 381 to 643 s each on 16 vCPUs (AMD EPYC, Intel Xeon).", "r²SCAN response to a field in VASP (again, by damped steps, as the Born charges had missed their sum rule), 3 runs (99 atoms): 1,603 to 2,859 s each on 16 vCPUs (AMD EPYC)."]}